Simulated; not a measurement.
{"material": "amorphous SiO₂/largely crystalline HfO₂ with an oxide layer of 75% Ba and 25% Sc", "family": "dipole layers between amorphous silica and largely crystalline hafnia", "design": {"dopant": "Ba", "codopant": "Sc", "share": 25}, "added_cations_1e14_per_cm2": {"Ba": 5.44, "Sc": 1.81}, "method": "Learned potentials made this structure. NEP89 quenched the two films, and PET-MAD relaxed them, and then, with every mass set to 25 u, melted the middle of the stack at 5000 K, held it at 3200 K for 4.5 ps, cooled it to 1400 K in 9 ps and then to 100 K, and relaxed it. r²SCAN at 500 eV (PAW, Γ point, dipole correction) then relaxed it for up to 12 steps, towards 0.12 eV/Å. Atoms tagged 0 stayed where the potentials put them, and those tagged 2 moved as one body. The undoped stacks' and crystalline oxides' values were calculated beforehand in the DFT code, with the same PAW files. A threshold shift is the vacuum step of a blank, which is the same stack with a layer of HfO₂, less this stack's.", "check_against_measurements": "This method missed its check: for six elements, differences between mean shifts were 0.32 V off, where 0.25 was allowed and predicting no change gives 0.44. That supports a large change's direction, and not its size. The other quantities are unchecked. No measured shift was compared for Ba. Measured with Sc alone, in other stacks: −0.05 V for a whole film of its oxide, with fixed charge taken out (Adachi et al., ECS Transactions 11(4), 157, 2007).", "limits": "There is no silicon channel, gate metal or fixed charge, and the layer was put at the interface by hand. The potentials have no explicit long-range electrostatics. PET-MAD's energies favour large dipoles more than r²SCAN's do, so it probably exaggerates differences between layers. The slab's free faces can set its gap. The melt's height is fixed by an assumed volume for each oxide, which the added thickness mostly repeats.", "note": "This is one small glass. Its step scatters from glass to glass by 0.6 to 1.2 V, depending on the layer, so only the mean of many is a prediction. A state's shares are as the DFT code divides it among the atoms, and another division would give other shares.", "zero_of_the_shifts": "The blank only adds HfO₂ to HfO₂, which should shift nothing, yet its vacuum step lies 0.26 ± 0.05 V from that of the stack with no layer, for an unknown cause. So the zero of these shifts is unsure by about that much, and those from the blank were mostly more negative than the measured ones.", "threshold_shift_of_all_cells_V": {"mean": -1.13, "standard_error": 0.088, "cells": 126, "mean_from_the_stack_with_no_layer": -0.873}, "r2SCAN": {"vacuum_step_hafnia_less_silica_eV": -1.474, "slab_gap_eV": 4.029, "highest_filled_state_shares": {"O": 0.95, "Si": 0.01, "Hf": 0.02, "Ba": 0.02, "Sc": 0.0}, "lowest_empty_state_shares": {"O": 0.4, "Si": 0.0, "Hf": 0.58, "Ba": 0.0, "Sc": 0.02}, "threshold_shift_V": -0.911, "largest_force_left_eV_per_angstrom": 0.118, "dopants": {"Ba": {"effective_coordination_number": 5.54, "oxygen_bond_angstrom": 2.715, "share_of_its_oxygens_on_Si": 0.62, "share_of_its_oxygens_on_Hf": 0.5}, "Sc": {"effective_coordination_number": 5.12, "oxygen_bond_angstrom": 2.129, "share_of_its_oxygens_on_Si": 0.18, "share_of_its_oxygens_on_Hf": 0.91}}, "Si_O_Si_bridges": 42, "oxygens_on_one_Si": 13, "O_O_bonds": 0}, "structure_from_the_learned_potentials": {"cell_angstrom": [10.5, 10.5, 30.0], "elements": "O Si Si Si O O O Si O O O Si Si O Si O Si Si Si O Si O O Si O O O Si Si O O O O O Si O O Si O O Si O O O O Si O O Si O O O O Si O Si O O O Si Si O O Si O O O O O O O O Hf O O Hf O O O O Hf O O Hf Hf O Hf O O O Hf O Hf O O O O O Hf O Hf O O O Hf O O Hf O O Hf Hf O O Hf O O O O Hf Hf O O O O Hf O Hf O O Hf O O O Hf O O O Hf O Hf O O Hf O O Ba Ba Ba O Ba O Sc O Ba O O Ba O O Sc", "tags": "11100011111001000110111001011001110001011000001100101011000001110010000121212211121221122211111221212111221211112122221122111122221211222222112111111111111111111", "positions_angstrom": [[2.17, 9.194, 13.164], [5.038, 5.206, 11.196], [6.306, 7.407, 9.47], [1.159, 3.825, 6.263], [6.919, 7.622, 6.278], [6.469, 1.469, 6.5], [10.231, 4.142, 10.249], [9.058, 3.537, 11.266], [8.223, 1.296, 14.423], [10.348, 0.165, 13.318], [5.508, 8.588, 10.208], [8.874, 3.632, 6.588], [10.361, 4.846, 8.763], [3.901, 1.497, 15.137], [3.841, 4.795, 6.066], [1.033, 4.197, 7.849], [7.846, 0.888, 7.177], [7.884, 1.067, 10.324], [4.83, 10.06, 10.143], [4.77, 3.497, 5.668], [7.32, 5.015, 13.135], [9.622, 0.866, 10.232], [7.551, 4.158, 14.43], [8.081, 8.376, 7.162], [1.217, 0.791, 8.499], [8.546, 4.884, 12.029], [1.856, 8.238, 7.68], [7.499, 6.184, 17.18], [0.369, 0.043, 9.671], [8.982, 2.022, 6.882], [10.392, 9.069, 9.132], [1.72, 3.02, 14.696], [9.114, 8.45, 14.273], [7.158, 6.624, 13.45], [2.26, 1.358, 7.397], [3.602, 4.779, 7.666], [3.718, 9.927, 8.89], [9.076, 1.078, 13.053], [2.317, 4.683, 5.474], [7.869, 2.734, 10.51], [2.382, 1.553, 14.504], [7.567, 8.204, 8.722], [1.594, 2.268, 6.248], [10.159, 4.002, 5.637], [4.715, 6.122, 5.745], [6.066, 3.047, 6.551], [3.829, 5.919, 11.966], [5.967, 0.706, 10.385], [0.318, 7.854, 8.156], [0.245, 6.421, 8.929], [1.432, 10.324, 10.861], [8.157, 9.908, 6.621], [2.534, 1.309, 12.869], [4.162, 3.597, 8.608], [9.64, 2.585, 12.474], [7.647, 7.843, 14.442], [7.372, 3.883, 6.026], [3.384, 2.216, 8.209], [7.768, 0.681, 8.763], [3.17, 9.232, 7.514], [5.41, 7.195, 6.755], [4.327, 4.1, 10.158], [6.227, 6.191, 10.57], [2.422, 10.365, 12.102], [5.585, 6.609, 8.27], [2.811, 0.039, 6.62], [3.958, 10.165, 11.533], [9.612, 7.793, 7.035], [8.996, 4.578, 7.911], [4.389, 8.449, 6.823], [5.712, 3.369, 8.123], [6.505, 8.97, 14.411], [4.186, 10.493, 24.097], [4.076, 9.059, 20.259], [5.659, 10.494, 22.712], [2.662, 0.066, 20.37], [2.894, 8.75, 24.469], [8.179, 6.992, 22.518], [9.524, 8.795, 20.639], [7.196, 7.061, 18.636], [0.528, 9.122, 14.513], [8.182, 3.493, 22.519], [9.207, 10.249, 18.559], [4.187, 3.494, 24.1], [6.771, 5.246, 23.004], [3.363, 6.3, 15.772], [2.664, 3.384, 20.348], [5.654, 6.994, 22.71], [0.088, 1.743, 24.52], [0.087, 8.745, 24.523], [1.628, 6.862, 16.417], [1.995, 5.318, 20.834], [8.328, 3.556, 20.371], [7.326, 1.696, 20.826], [6.889, 3.384, 18.937], [2.933, 10.494, 22.511], [5.334, 8.742, 24.525], [1.613, 8.791, 20.812], [9.439, 3.493, 24.1], [4.398, 3.845, 19.385], [1.52, 5.248, 22.998], [1.541, 1.739, 20.883], [1.151, 7.177, 14.427], [1.734, 3.777, 18.696], [1.524, 1.745, 22.997], [0.403, 6.997, 22.707], [4.62, 6.724, 19.554], [6.774, 1.744, 23.005], [6.967, 8.63, 20.746], [9.538, 5.237, 20.53], [5.523, 8.595, 19.053], [8.603, 7.063, 20.357], [5.659, 3.494, 22.713], [2.005, 7.216, 18.481], [1.523, 8.746, 22.996], [0.408, 10.495, 22.706], [0.085, 5.245, 24.523], [5.332, 5.245, 24.526], [9.962, 7.048, 18.82], [5.606, 1.846, 19.313], [9.436, 6.994, 24.1], [8.185, 10.488, 22.519], [7.004, 5.265, 20.804], [6.499, 10.476, 19.019], [5.947, 4.425, 12.356], [8.189, 10.269, 20.285], [2.931, 3.496, 22.516], [9.441, 10.491, 24.099], [8.145, 5.246, 24.473], [8.148, 1.746, 24.475], [0.037, 4.971, 18.65], [2.891, 5.25, 24.469], [2.1, 10.373, 18.476], [0.738, 5.158, 16.702], [6.772, 8.744, 23.003], [2.927, 7.003, 22.514], [0.406, 3.496, 22.708], [2.895, 1.747, 24.468], [4.184, 6.996, 24.098], [5.335, 1.744, 24.526], [2.777, 7.174, 20.288], [4.06, 1.583, 20.5], [8.145, 8.743, 24.476], [5.821, 5.177, 19.158], [4.763, 9.178, 17.306], [7.922, 0.582, 11.95], [5.726, 1.628, 13.071], [7.466, 10.265, 16.451], [1.556, 5.092, 12.926], [9.64, 3.186, 18.991], [3.497, 3.892, 16.634], [0.599, 8.688, 16.548], [3.417, 0.147, 16.914], [1.724, 0.308, 15.366], [9.518, 3.277, 15.724], [6.065, 5.392, 17.176], [8.695, 5.164, 17.446], [4.3, 7.717, 13.833], [4.621, 1.542, 17.669], [7.643, 7.272, 16.011], [0.287, 8.918, 18.672]]}, "structure_after_r2SCAN": {"cell_angstrom": [10.5, 10.5, 30.0], "elements": "O Si Si Si O O O Si O O O Si Si O Si O Si Si Si O Si O O Si O O O Si Si O O O O O Si O O Si O O Si O O O O Si O O Si O O O O Si O Si O O O Si Si O O Si O O O O O O O O Hf O O Hf O O O O Hf O O Hf Hf O Hf O O O Hf O Hf O O O O O Hf O Hf O O O Hf O O Hf O O Hf Hf O O Hf O O O O Hf Hf O O O O Hf O Hf O O Hf O O O Hf O O O Hf O Hf O O Hf O O Ba Ba Ba O Ba O Sc O Ba O O Ba O O Sc", "tags": "11100011111001000110111001011001110001011000001100101011000001110010000121212211121221122211111221212111221211112122221122111122221211222222112111111111111111111", "positions_angstrom": [[2.19, 9.271, 13.13], [5.008, 5.208, 11.164], [6.304, 7.409, 9.469], [1.159, 3.825, 6.263], [6.919, 7.622, 6.278], [6.469, 1.469, 6.5], [10.233, 4.16, 10.245], [9.006, 3.592, 11.216], [8.195, 1.355, 14.328], [10.333, 0.253, 13.15], [5.513, 8.597, 10.204], [8.874, 3.632, 6.588], [10.361, 4.846, 8.763], [3.804, 1.587, 14.893], [3.841, 4.795, 6.066], [1.033, 4.197, 7.849], [7.846, 0.888, 7.177], [7.897, 1.113, 10.29], [4.838, 10.071, 10.116], [4.77, 3.497, 5.668], [7.276, 5.082, 13.061], [9.64, 0.913, 10.202], [7.579, 4.3, 14.384], [8.081, 8.376, 7.162], [1.217, 0.791, 8.499], [8.478, 4.95, 11.93], [1.856, 8.238, 7.68], [7.41, 6.321, 16.899], [0.358, 0.045, 9.651], [8.982, 2.022, 6.882], [10.392, 9.069, 9.132], [1.611, 3.107, 14.509], [9.035, 8.558, 13.976], [7.063, 6.698, 13.282], [2.26, 1.358, 7.397], [3.602, 4.779, 7.666], [3.718, 9.927, 8.89], [9.043, 1.145, 12.966], [2.317, 4.683, 5.474], [7.842, 2.777, 10.444], [2.273, 1.649, 14.302], [7.567, 8.204, 8.722], [1.594, 2.268, 6.248], [10.159, 4.002, 5.637], [4.715, 6.122, 5.745], [6.066, 3.047, 6.551], [3.778, 5.938, 11.872], [5.952, 0.732, 10.334], [0.318, 7.854, 8.156], [0.245, 6.421, 8.929], [1.441, 10.245, 10.793], [8.157, 9.908, 6.621], [2.433, 1.395, 12.678], [4.162, 3.597, 8.608], [9.578, 2.659, 12.426], [7.571, 7.972, 14.187], [7.372, 3.883, 6.026], [3.384, 2.216, 8.209], [7.768, 0.681, 8.763], [3.17, 9.232, 7.514], [5.41, 7.195, 6.755], [4.318, 4.069, 10.157], [6.206, 6.185, 10.553], [2.419, 10.402, 12.021], [5.585, 6.609, 8.27], [2.811, 0.039, 6.62], [3.969, 10.2, 11.508], [9.612, 7.793, 7.035], [8.996, 4.578, 7.911], [4.389, 8.449, 6.823], [5.712, 3.369, 8.123], [6.433, 9.104, 14.129], [4.033, 10.6, 23.788], [3.936, 9.146, 19.963], [5.505, 10.601, 22.404], [2.543, 0.168, 20.076], [2.74, 8.858, 24.161], [8.025, 7.1, 22.209], [9.363, 8.915, 20.391], [7.071, 7.198, 18.349], [0.441, 9.194, 14.325], [8.028, 3.6, 22.21], [9.09, 10.369, 18.305], [4.033, 3.601, 23.791], [6.617, 5.354, 22.695], [3.225, 6.336, 15.496], [2.557, 3.477, 20.052], [5.5, 7.102, 22.401], [-0.066, 1.85, 24.212], [-0.067, 8.852, 24.214], [1.513, 6.932, 16.158], [1.827, 5.417, 20.519], [8.198, 3.679, 20.06], [7.185, 1.818, 20.525], [6.781, 3.486, 18.604], [2.78, 10.602, 22.203], [5.181, 8.85, 24.217], [1.468, 8.897, 20.495], [9.285, 3.6, 23.792], [4.302, 3.932, 19.099], [1.366, 5.355, 22.69], [1.417, 1.844, 20.578], [0.976, 7.23, 14.196], [1.642, 3.861, 18.405], [1.37, 1.853, 22.688], [0.249, 7.104, 22.399], [4.504, 6.804, 19.281], [6.62, 1.851, 22.697], [6.817, 8.728, 20.462], [9.387, 5.352, 20.274], [5.391, 8.678, 18.77], [8.458, 7.181, 20.08], [5.505, 3.602, 22.404], [1.892, 7.278, 18.208], [1.369, 8.853, 22.687], [0.254, 10.603, 22.398], [-0.069, 5.352, 24.214], [5.178, 5.352, 24.217], [9.859, 7.179, 18.589], [5.49, 1.953, 19.019], [9.283, 7.102, 23.791], [8.031, 10.595, 22.211], [6.851, 5.373, 20.492], [6.36, 10.564, 18.751], [5.9, 4.438, 12.341], [8.04, 10.377, 20.006], [2.778, 3.603, 22.207], [9.288, 10.599, 23.79], [7.991, 5.354, 24.165], [7.994, 1.853, 24.166], [-0.031, 5.117, 18.443], [2.738, 5.357, 24.16], [1.982, 10.459, 18.196], [0.612, 5.256, 16.471], [6.618, 8.852, 22.694], [2.773, 7.111, 22.205], [0.252, 3.604, 22.399], [2.741, 1.854, 24.16], [4.03, 7.103, 23.789], [5.181, 1.851, 24.217], [2.664, 7.278, 20.0], [3.944, 1.672, 20.2], [7.991, 8.851, 24.167], [5.707, 5.277, 18.822], [4.644, 9.25, 17.023], [7.9, 0.612, 11.883], [5.663, 1.627, 12.921], [7.362, 10.333, 16.238], [1.441, 5.154, 12.777], [9.552, 3.312, 18.722], [3.407, 3.962, 16.366], [0.483, 8.776, 16.327], [3.3, 0.225, 16.645], [1.611, 0.434, 15.196], [9.469, 3.279, 15.689], [5.971, 5.538, 16.846], [8.593, 5.316, 17.259], [4.286, 7.759, 13.661], [4.525, 1.608, 17.389], [7.593, 7.464, 15.784], [0.176, 9.029, 18.436]]}, "run_times": ["melt and quench of 2 cells with the learned potential PET-MAD, 64 runs (161 atoms): 2,143 to 4,355 s each on 4 vCPUs (AMD EPYC, Intel Xeon).", "r²SCAN relaxation, 127 runs (161 atoms): 105 to 1,159 s each on 16 vCPUs (AMD EPYC, Intel Xeon).", "HSE06 single point, 4 runs (161 atoms): 403 to 1,160 s each on 16 vCPUs (AMD EPYC, Intel Xeon)."]}